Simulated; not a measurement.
{"formula": "(ClO2)GeF5", "space_group": "C222_1", "property": "electronic permittivity and Born charges", "method": {"name": "HSE06 perturbation theory, with the ions held, on the structure from r²SCAN+rVV10", "program": "dft", "known_error": "In our tests of HSE06 on 19 crystals without moments, the electronic permittivity was typically 2% from the measured one, and at worst 35% too low."}, "notes": ["The indices and the reflectance, at normal incidence, hold well below the gap and above the vibrations, and the polarisability is by Clausius and Mossotti's relation. A single permittivity is a mean over directions, and the single index and the reflectance follow from the mean electronic permittivity. The principal indices are listed lowest first, and the birefringence is their spread.", "Tensors have x along a and y in the plane of a and b, and a Born tensor is that of the atom at its site's listed position, with a row for each direction of the field. An element's sites are numbered in the structure's order.", "The structure's stability wasn't tested in HSE06.", "The remaining notes are on the crystal's structure and ground state.", "The gap of a halide in r²SCAN+rVV10 is typically 25 to 35% too narrow, by our tests."], "values": {"electronic_permittivity": 2.27, "refractive_index": 1.51, "principal_refractive_indices": [1.439, 1.536, 1.545], "birefringence": 0.106, "reflectance_below_the_gap": 0.041, "electronic_polarisability_Å3_per_formula_unit": 8.42, "electronic_permittivity_tensor": [[2.39, 0, 0], [0, 2.07, 0], [0, 0, 2.36]], "born_charges_e": [{"site": "Ge", "mean": 3.8, "tensor": [[3.57, 0.39, 0.53], [0.12, 3.73, -0.23], [0.19, -0.03, 4.1]]}, {"site": "Cl1", "mean": 2.26, "tensor": [[2.51, 0, -0.28], [0, 1.8, 0], [-0.29, 0, 2.49]]}, {"site": "Cl2", "mean": 2.24, "tensor": [[2.63, 0, 0.05], [0, 1.67, 0], [-0.21, 0, 2.41]]}, {"site": "O1", "mean": -0.41, "tensor": [[-0.33, -0.14, 0.11], [-0.01, -0.26, -0.04], [0.09, 0.27, -0.63]]}, {"site": "O2", "mean": -0.4, "tensor": [[-0.32, -0.17, -0.18], [-0.03, -0.3, -0.04], [-0.22, -0.28, -0.57]]}, {"site": "F1", "mean": -1.14, "tensor": [[-0.73, 0, 0], [0, -1.91, -0.49], [0, -0.45, -0.8]]}, {"site": "F2", "mean": -1.17, "tensor": [[-1.03, 0, -0.87], [0, -0.66, 0], [-0.65, 0, -1.83]]}, {"site": "F3", "mean": -0.99, "tensor": [[-1.19, -0.15, 0.09], [-0.24, -0.84, 0.16], [0.05, 0.13, -0.93]]}, {"site": "F4", "mean": -1.07, "tensor": [[-1.21, -0.3, 0.23], [-0.11, -1.12, 0.25], [0.27, 0.32, -0.88]]}, {"site": "F5", "mean": -0.87, "tensor": [[-0.95, 0.11, -0.13], [0.11, -0.91, 0.03], [-0.19, 0.02, -0.75]]}, {"site": "F6", "mean": -1.16, "tensor": [[-1.26, 0.03, -0.63], [0.15, -0.74, -0.06], [-0.56, -0.17, -1.47]]}]}, "structure": {"cell": {"a": 7.408, "b": 14.515, "c": 8.811}, "sites": [["Ge", "8c", 0.1153, 0.1155, 0.433], ["Cl", "4b", 0, 0.3879, 0.25], ["Cl", "4b", 0, 0.725, 0.25], ["O", "8c", 0.0693, 0.3244, 0.6249], ["O", "8c", 0.0928, 0.4369, 0.3643], ["F", "4a", 0.9755, 0, 0], ["F", "4b", 0, 0.0805, 0.25], ["F", "8c", 0.087, 0.1622, 0.0026], ["F", "8c", 0.1844, 0.2213, 0.3472], ["F", "8c", 0.1952, 0.4429, 0.8667], ["F", "8c", 0.2211, 0.1394, 0.6131]], "relaxed_in": "r²SCAN+rVV10", "starting_structure": "a calculated one from the Materials Project"}, "ground_state": {"method": "r²SCAN+rVV10", "program": "dft", "energy_above_hull_meV_per_atom": 0, "magnetic_order": "none"}, "run_times": {"this_property": ["HSE06 single point (36 atoms, 16 k-points): 97 s on 16 vCPUs (Intel Xeon).", "HSE06 DFPT permittivity and Born charges with their ground state (36 atoms, 16 k-points, further k-points of its own for the field's response): 2.3 min on 32 vCPUs (Intel Xeon).", "Together these used 1.7 vCPU-hours."]}}